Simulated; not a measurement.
{"material": "amorphous TiZnO₃ on 4H-SiC", "family": "amorphous insulators on GaN and silicon carbide", "design": {"channel": "4H-SiC", "host": "Ti", "guest": "Zn", "share": 0.5, "nitrogen": 0}, "what": "one cell of amorphous TiZnO₃", "formula": "Ti23Zn23O69", "method": "Quenched from the melt with the learned potential PET-MAD, which also gave the vibrations, and relaxed with its cell in r²SCAN (our DFT code). The gap with vibrations is from one snapshot, so its difference from the gap at rest is noisy. A gap is at Γ. It passes over one filled level for every 20 anions, and up to as many empty ones that are spread over fewer than ten atoms. The optical permittivity is from r²SCAN in VASP.", "check_against_measurements": {"summary": "Barriers for holes were compared with 18 photoemission values from three groups, mostly of simple oxides on GaN. A change of insulator within one group's values was 0.63 eV off, against 1.03 eV for predicting no change, but among the metal oxides alone it was hardly better than predicting no change. Barriers for electrons failed the same check (1.6 eV off, no better than no change), and oxynitrides, the interface's own dipole and the other properties are unchecked.", "properties": {"barrier for holes": {"bar": "missed, with an error in a change of 0.63 eV, where 0.5 was allowed and predicting no change gives 1.03", "least_change_taken_as_resolved": "0.65 eV"}}, "failed": {"barrier for electrons": "an error in a change of 1.63 eV, against a bar of 0.50 and 1.60 for predicting no change"}}, "known_limit": "Against 12 measured cases on GaN and SiC, ten of this method's conduction edges were within about 0.8 eV, as often high as low. MgO's was about 3 eV too low, and that of an oxide of Al and Ti 1.5 eV too high. So a change in the barrier for electrons between insulators was no better than predicting none.", "caveats": ["By our own rule, a cell is partly crystallised if its cations' strongest Bragg peak is over half a perfect crystal's. Glassy ones have 0.15 to 0.4 of it, and some lie between.", "The hybrid's gaps of these glasses can miss those of real films by about 2 eV either way. Silica's is 9.9 eV against a measured 8.9 (Afanas'ev and Stesmans, 2000), and MgO's barriers on GaN are 2.3 eV for holes and 0.1 for electrons, against a measured 1.2 and 2.8 (Supardan and colleagues, 2019)."], "quench_ps": 15.6, "partly_crystallised": false, "density_g_cm3": 4.404, "optical_permittivity_zz": 4.521, "gap_ev": {"r2scan": 3.24, "hse06": 4.536, "dielectric_dependent_pbe0": 5.016, "dielectric_dependent_pbe0_with_vibrations": 4.879}, "cations": {"Ti": {"anions_around": 5.522, "median_bond_angstrom": 1.924}, "Zn": {"anions_around": 4.261, "median_bond_angstrom": 1.981}}, "largest_force_left_ev_angstrom": 0.027, "structure_from_learned_potential": {"lattice_angstrom": [[11.201, 0.0, 0.0], [0.0, 11.201, 0.0], [0.0, 0.0, 11.201]], "sites_fractional": [["Ti", 0.4547, 0.6687, 0.6546], ["O", 0.0406, 0.6034, 0.2804], ["O", 0.9753, 0.1735, 0.6448], ["O", 0.5137, 0.5353, 0.0848], ["O", 0.7902, 0.0326, 0.4649], ["O", 0.2763, 0.5096, 0.3389], ["Ti", 0.2956, 0.2499, 0.2586], ["Ti", 0.3369, 0.9788, 0.7026], ["O", 0.8858, 0.3333, 0.7745], ["Zn", 0.8503, 0.0499, 0.1569], ["O", 0.0983, 0.2479, 0.8673], ["O", 0.6552, 0.2401, 0.7511], ["Zn", 0.5609, 0.1192, 0.1357], ["Zn", 0.0869, 0.6151, 0.111], ["Zn", 0.5101, 0.8726, 0.9538], ["O", 0.7681, 0.7857, 0.6512], ["O", 0.9967, 0.4175, 0.4936], ["Zn", 0.4724, 0.8557, 0.5027], ["O", 0.3299, 0.9288, 0.8932], ["O", 0.2989, 0.1628, 0.9831], ["Ti", 0.8797, 0.6131, 0.2993], ["Ti", 0.8593, 0.374, 0.4042], ["O", 0.3315, 0.7292, 0.5018], ["O", 0.7022, 0.0907, 0.2332], ["Ti", 0.056, 0.3005, 0.7219], ["Ti", 0.7196, 0.164, 0.3796], ["O", 0.3455, 0.0237, 0.5353], ["O", 0.4592, 0.1917, 0.2595], ["O", 0.9076, 0.2087, 0.3538], ["O", 0.7579, 0.1391, 0.9469], ["O", 0.7866, 0.0472, 0.7174], ["O", 0.2777, 0.8733, 0.1624], ["O", 0.1967, 0.0804, 0.6967], ["O", 0.9708, 0.9224, 0.5694], ["Zn", 0.69, 0.5139, 0.0996], ["Zn", 0.9241, 0.3607, 0.1022], ["O", 0.4222, 0.1117, 0.7489], ["O", 0.8713, 0.7622, 0.3768], ["O", 0.9707, 0.194, 0.112], ["Ti", 0.2333, 0.1598, 0.5362], ["Ti", 0.2922, 0.0145, 0.0381], ["O", 0.4099, 0.6821, 0.2659], ["Zn", 0.4015, 0.3213, 0.9936], ["O", 0.0164, 0.4834, 0.007], ["O", 0.8877, 0.7662, 0.8783], ["O", 0.0469, 0.6756, 0.5533], ["Zn", 0.9705, 0.538, 0.6237], ["Ti", 0.6616, 0.2964, 0.912], ["O", 0.5713, 0.8046, 0.1159], ["O", 0.2177, 0.1139, 0.2098], ["Ti", 0.442, 0.838, 0.2072], ["Ti", 0.3681, 0.5386, 0.1754], ["Zn", 0.1585, 0.4388, 0.9251], ["Zn", 0.5575, 0.1339, 0.6454], ["O", 0.7754, 0.3948, 0.003], ["Ti", 1.0, 0.8451, 0.9645], ["O", 0.8413, 0.9186, 0.0443], ["O", 0.5523, 0.2402, 0.0131], ["Zn", 0.5282, 0.3222, 0.3656], ["Ti", 0.1154, 0.8932, 0.2072], ["Ti", 0.7867, 0.9957, 0.8897], ["O", 0.3227, 0.2471, 0.4267], ["Ti", 0.3857, 0.5889, 0.4258], ["O", 0.8018, 0.538, 0.4344], ["O", 0.3467, 0.3675, 0.1533], ["O", 0.7834, 0.2794, 0.5371], ["O", 0.5827, 0.6408, 0.7533], ["O", 0.5746, 0.1744, 0.472], ["O", 0.5461, 0.6881, 0.5134], ["O", 0.0855, 0.4662, 0.7431], ["O", 0.9978, 0.0062, 0.2494], ["O", 0.9693, 0.9896, 0.8641], ["O", 0.4242, 0.8315, 0.6948], ["O", 0.1162, 0.1234, 0.4359], ["O", 0.6905, 0.6477, 0.951], ["O", 0.119, 0.9762, 0.0349], ["Zn", 0.6426, 0.5729, 0.4402], ["O", 0.4218, 0.7116, 0.9242], ["Zn", 0.1094, 0.465, 0.3644], ["Zn", 0.2776, 0.4573, 0.6976], ["Zn", 0.0555, 0.9748, 0.7126], ["O", 0.8429, 0.571, 0.7437], ["O", 0.2517, 0.5761, 0.0802], ["Zn", 0.1989, 0.7245, 0.6071], ["Zn", 0.7365, 0.7805, 0.0779], ["O", 0.7798, 0.6391, 0.1749], ["O", 0.3966, 0.5177, 0.5814], ["O", 0.5928, 0.9626, 0.5871], ["O", 0.8942, 0.4335, 0.2548], ["O", 0.1319, 0.3142, 0.2754], ["O", 0.1956, 0.8576, 0.7196], ["O", 0.2087, 0.2976, 0.6368], ["O", 0.452, 0.9925, 0.0901], ["Ti", 0.0506, 0.1703, 0.2659], ["Ti", 0.7581, 0.7, 0.7869], ["O", 0.1242, 0.8406, 0.3616], ["O", 0.5144, 0.4906, 0.3624], ["Zn", 0.4485, 0.0778, 0.3951], ["O", 0.4809, 0.9172, 0.3411], ["Ti", 0.8107, 0.2228, 0.6824], ["O", 0.2927, 0.6372, 0.7399], ["Ti", 0.2736, 0.7662, 0.8491], ["Ti", 0.7483, 0.9403, 0.5977], ["Zn", 0.2828, 0.2097, 0.8114], ["Ti", 0.0013, 0.8021, 0.4606], ["O", 0.66, 0.8972, 0.8752], ["O", 0.1341, 0.7469, 0.9237], ["O", 0.7032, 0.3213, 0.3304], ["O", 0.0245, 0.7825, 0.124], ["Ti", 0.5409, 0.5899, 0.92], ["Zn", 0.9569, 0.085, 0.4921], ["O", 0.3071, 0.3861, 0.8614], ["Zn", 0.8925, 0.477, 0.8804], ["Zn", 0.0436, 0.1215, 0.9686], ["O", 0.5673, 0.4322, 0.8789]]}, "structure_after_r2scan": {"lattice_angstrom": [[11.209, -0.073, 0.08], [-0.073, 11.19, -0.125], [0.08, -0.125, 11.151]], "sites_fractional": [["Ti", 0.4547, 0.6713, 0.653], ["O", 0.0409, 0.6075, 0.2844], ["O", 0.9764, 0.1749, 0.6438], ["O", 0.5079, 0.5354, 0.0793], ["O", 0.791, 0.033, 0.4663], ["O", 0.2764, 0.51, 0.3363], ["Ti", 0.2966, 0.2493, 0.2596], ["Ti", 0.3328, 0.9799, 0.706], ["O", 0.8828, 0.3304, 0.7804], ["Zn", 0.8505, 0.0493, 0.1592], ["O", 0.0982, 0.2504, 0.8718], ["O", 0.6563, 0.2327, 0.7523], ["Zn", 0.5649, 0.1203, 0.132], ["Zn", 0.083, 0.6181, 0.1128], ["Zn", 0.5178, 0.8687, 0.9548], ["O", 0.769, 0.7834, 0.6479], ["O", 0.9969, 0.4196, 0.4948], ["Zn", 0.467, 0.8603, 0.502], ["O", 0.3274, 0.9317, 0.8902], ["O", 0.3015, 0.1643, 0.9822], ["Ti", 0.8787, 0.6096, 0.3002], ["Ti", 0.8592, 0.3743, 0.4088], ["O", 0.3308, 0.729, 0.5], ["O", 0.7011, 0.0893, 0.2343], ["Ti", 0.0541, 0.3017, 0.7284], ["Ti", 0.7177, 0.1614, 0.3837], ["O", 0.3436, 0.021, 0.5354], ["O", 0.4613, 0.1948, 0.2572], ["O", 0.9093, 0.2083, 0.3557], ["O", 0.7522, 0.1327, 0.9511], ["O", 0.7903, 0.0431, 0.7188], ["O", 0.2789, 0.8752, 0.1597], ["O", 0.1937, 0.0791, 0.6987], ["O", 0.9709, 0.9209, 0.5674], ["Zn", 0.6822, 0.515, 0.0979], ["Zn", 0.9201, 0.3607, 0.1006], ["O", 0.4171, 0.1167, 0.7472], ["O", 0.8689, 0.7604, 0.3788], ["O", 0.9706, 0.1955, 0.1138], ["Ti", 0.2327, 0.157, 0.5378], ["Ti", 0.2943, 0.0171, 0.0383], ["O", 0.4063, 0.6827, 0.2607], ["Zn", 0.4008, 0.3219, 0.9929], ["O", 0.0123, 0.4864, 0.0083], ["O", 0.891, 0.7651, 0.8755], ["O", 0.0468, 0.6733, 0.5518], ["Zn", 0.9701, 0.5387, 0.6285], ["Ti", 0.6625, 0.2958, 0.9118], ["O", 0.5751, 0.8049, 0.1186], ["O", 0.2216, 0.1124, 0.207], ["Ti", 0.4418, 0.8387, 0.2053], ["Ti", 0.362, 0.5389, 0.1704], ["Zn", 0.1624, 0.4515, 0.9298], ["Zn", 0.555, 0.1341, 0.6452], ["O", 0.7736, 0.3949, 0.0056], ["Ti", 0.002, 0.8452, 0.9644], ["O", 0.842, 0.9165, 0.0455], ["O", 0.5514, 0.2446, 0.0145], ["Zn", 0.5322, 0.326, 0.3581], ["Ti", 0.1173, 0.8961, 0.2077], ["Ti", 0.7897, 0.9921, 0.8901], ["O", 0.3242, 0.2431, 0.4288], ["Ti", 0.3878, 0.5904, 0.4223], ["O", 0.8019, 0.5374, 0.4376], ["O", 0.3462, 0.368, 0.1544], ["O", 0.7841, 0.2788, 0.5393], ["O", 0.5813, 0.6408, 0.75], ["O", 0.5731, 0.1732, 0.4722], ["O", 0.5448, 0.6935, 0.5103], ["O", 0.0827, 0.4668, 0.7476], ["O", 0.9986, 0.0087, 0.2485], ["O", 0.9699, 0.9892, 0.8659], ["O", 0.4216, 0.833, 0.6949], ["O", 0.1173, 0.1222, 0.4354], ["O", 0.6892, 0.6455, 0.9503], ["O", 0.1211, 0.976, 0.0326], ["Zn", 0.6445, 0.5777, 0.4416], ["O", 0.4224, 0.7142, 0.9235], ["Zn", 0.1083, 0.4682, 0.3648], ["Zn", 0.2821, 0.4555, 0.696], ["Zn", 0.0541, 0.971, 0.7117], ["O", 0.8394, 0.5697, 0.7447], ["O", 0.2447, 0.5692, 0.0728], ["Zn", 0.1983, 0.7212, 0.6076], ["Zn", 0.74, 0.7775, 0.0835], ["O", 0.7794, 0.6349, 0.1758], ["O", 0.3976, 0.519, 0.5766], ["O", 0.5928, 0.9622, 0.5893], ["O", 0.8988, 0.4314, 0.2585], ["O", 0.1363, 0.3136, 0.2794], ["O", 0.1934, 0.8561, 0.72], ["O", 0.2099, 0.2963, 0.6416], ["O", 0.456, 0.9908, 0.0838], ["Ti", 0.0485, 0.1728, 0.2665], ["Ti", 0.7579, 0.7032, 0.7863], ["O", 0.1238, 0.8429, 0.3601], ["O", 0.5186, 0.4943, 0.3576], ["Zn", 0.4436, 0.0819, 0.3928], ["O", 0.4777, 0.92, 0.3402], ["Ti", 0.8125, 0.219, 0.6828], ["O", 0.2933, 0.6371, 0.7374], ["Ti", 0.275, 0.7679, 0.8493], ["Ti", 0.7476, 0.9374, 0.5968], ["Zn", 0.2793, 0.2144, 0.812], ["Ti", 0.0015, 0.7977, 0.4595], ["O", 0.6685, 0.8833, 0.8707], ["O", 0.1345, 0.7452, 0.9234], ["O", 0.7058, 0.3186, 0.3334], ["O", 0.0244, 0.7845, 0.1244], ["Ti", 0.5406, 0.5884, 0.9144], ["Zn", 0.9587, 0.0811, 0.4903], ["O", 0.3091, 0.3912, 0.8627], ["Zn", 0.8908, 0.4825, 0.8825], ["Zn", 0.0482, 0.1215, 0.9711], ["O", 0.573, 0.431, 0.8742]]}, "run_times": ["r²SCAN and HSE06 on the channel's crystal in our DFT code (8 atoms): 8 s on 16 vCPUs (Intel Xeon).", "melt, quench and vibrations of the glass with PET-MAD, 6 runs (115 atoms): 2,276 to 3,147 s each on 4 vCPUs (AMD EPYC).", "r²SCAN relaxation of the glass in our DFT code, 6 runs (115 atoms): 285 to 706 s each on 16 vCPUs (AMD EPYC, Intel Xeon).", "levels of the glass in our DFT code, once with HSE06 and twice with dielectric-dependent PBE0, 6 runs (115 atoms): 351 to 687 s each on 16 vCPUs (AMD EPYC, Intel Xeon).", "melt and quench of the insulator on the channel with PET-MAD, 10 runs (290 atoms): 1,409 to 2,387 s each on 16 vCPUs (AMD EPYC).", "r²SCAN relaxation of the stack in our DFT code, 10 runs (386 atoms): 300 to 532 s each on 16 vCPUs (AMD EPYC, Intel Xeon)."]}